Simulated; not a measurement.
{"material": "amorphous SiO₂/largely crystalline HfO₂ with an oxide layer of 75% P and 25% Po", "family": "dipole layers between amorphous silica and largely crystalline hafnia", "design": {"dopant": "P", "codopant": "Po", "share": 25}, "added_cations_1e14_per_cm2": {"P": 5.44, "Po": 1.81}, "method": "Learned potentials made this structure. NEP89 quenched the two films, and PET-MAD relaxed them, and then, with every mass set to 25 u, melted the middle of the stack at 5000 K, held it at 3200 K for 4.5 ps, cooled it to 1400 K in 9 ps and then to 100 K, and relaxed it. r²SCAN at 500 eV (PAW, Γ point, dipole correction) then relaxed it for up to 12 steps, towards 0.12 eV/Å. Atoms tagged 0 stayed where the potentials put them, and those tagged 2 moved as one body. The undoped stacks' and crystalline oxides' values were calculated beforehand in the DFT code, with the same PAW files. A threshold shift is the vacuum step of a blank, which is the same stack with a layer of HfO₂, less this stack's. In trials with P alone, no chain of bonds joined the silica to the hafnia in 3 of 16 cells. The shift of such a cell is that of two separate faces with the oxide between them, and not of a bonded gate stack.", "check_against_measurements": "This method missed its check: for six elements, differences between mean shifts were 0.32 V off, where 0.25 was allowed and predicting no change gives 0.44. That supports a large change's direction, and not its size. The other quantities are unchecked. No measured shift was compared for P. No measured shift was compared for Po.", "limits": "There is no silicon channel, gate metal or fixed charge, and the layer was put at the interface by hand. The potentials have no explicit long-range electrostatics. PET-MAD's energies favour large dipoles more than r²SCAN's do, so it probably exaggerates differences between layers. The slab's free faces can set its gap. The melt's height is fixed by an assumed volume for each oxide, which the added thickness mostly repeats.", "note": "This is one small glass. Its step scatters from glass to glass by 0.6 to 1.2 V, depending on the layer, so only the mean of many is a prediction. A state's shares are as the DFT code divides it among the atoms, and another division would give other shares.", "zero_of_the_shifts": "The blank only adds HfO₂ to HfO₂, which should shift nothing, yet its vacuum step lies 0.26 ± 0.05 V from that of the stack with no layer, for an unknown cause. So the zero of these shifts is unsure by about that much, and those from the blank were mostly more negative than the measured ones.", "threshold_shift_of_all_cells_V": {"mean": -1.216, "standard_error": 0.086, "cells": 121, "mean_from_the_stack_with_no_layer": -0.967}, "r2SCAN": {"vacuum_step_hafnia_less_silica_eV": -0.002, "slab_gap_eV": 2.187, "highest_filled_state_shares": {"Si": 0.0, "O": 0.94, "Hf": 0.06, "Po": 0.0, "P": 0.0}, "lowest_empty_state_shares": {"Si": 0.03, "O": 0.42, "Hf": 0.01, "Po": 0.54, "P": 0.0}, "threshold_shift_V": -1.471, "largest_force_left_eV_per_angstrom": 0.073, "dopants": {"P": {"effective_coordination_number": 3.89, "oxygen_bond_angstrom": 1.539, "share_of_its_oxygens_on_Si": 0.14, "share_of_its_oxygens_on_Hf": 0.64}, "Po": {"effective_coordination_number": 3.53, "oxygen_bond_angstrom": 2.053, "share_of_its_oxygens_on_Si": 0.38, "share_of_its_oxygens_on_Hf": 0.38}}, "Si_O_Si_bridges": 44, "oxygens_on_one_Si": 8, "O_O_bonds": 0}, "structure_from_the_learned_potentials": {"cell_angstrom": [10.5, 10.5, 30.0], "elements": "Si Si O O O O O Si O O Si O O O Si O O O Si O O Si Si O O O O Si O O O O Si O Si O Si O Si O O O O O Si O Si Si Si O O Si Si O O O O O O Si O O O O O Si O Si Si O Si O O O O Hf O Hf Hf Hf O O O O O O Hf Hf Hf O O O Hf Hf Hf O O O O O Hf O O O O Hf Hf O O Hf O Hf O O O Hf Hf O O O Hf Hf O O Hf O Hf Hf O Hf O Hf O O O O O O O O O O O O O O O O O Po P O P O P O O O O O O O P O P O Po O O P O", "tags": "000111010100000011001001000110110001111011011111100000000101101100010110222122122112112112122112112122221111222212121212121111222122111111112222111111111111111111111111111", "positions_angstrom": [[7.484, 8.54, 6.153], [7.099, 0.85, 6.142], [1.597, 6.34, 5.811], [3.932, 8.524, 13.485], [5.472, 4.616, 12.053], [6.332, 7.91, 18.765], [4.735, 9.194, 8.82], [1.581, 9.969, 11.076], [6.748, 2.186, 5.276], [1.274, 0.892, 10.389], [2.865, 2.581, 6.278], [6.34, 3.605, 7.386], [8.898, 7.745, 6.2], [1.711, 3.65, 5.842], [1.023, 4.974, 6.453], [5.766, 0.5, 7.042], [3.767, 4.506, 9.654], [9.894, 2.734, 11.292], [5.43, 6.338, 5.917], [4.28, 2.982, 5.638], [3.745, 0.467, 14.513], [6.027, 9.98, 8.292], [9.657, 0.68, 7.972], [6.938, 1.65, 12.027], [5.428, 6.012, 7.532], [2.886, 7.628, 7.768], [1.308, 4.886, 8.055], [5.098, 4.039, 10.509], [0.716, 6.832, 10.93], [9.919, 5.189, 6.261], [6.375, 0.34, 9.672], [1.743, 6.975, 13.402], [6.574, 5.019, 8.169], [10.076, 2.051, 8.766], [5.82, 3.424, 5.845], [1.553, 3.366, 10.043], [2.78, 7.78, 14.379], [7.019, 5.37, 14.073], [0.442, 6.576, 12.544], [6.456, 7.503, 5.487], [4.834, 0.095, 11.962], [9.488, 5.131, 10.106], [7.07, 8.876, 7.701], [0.094, 9.413, 11.385], [5.773, 1.042, 11.03], [5.011, 2.424, 10.6], [9.485, 4.313, 11.511], [3.782, 10.129, 13.141], [9.202, 9.274, 10.557], [3.097, 2.569, 7.878], [2.08, 8.963, 5.682], [1.762, 10.338, 6.512], [2.645, 7.499, 6.163], [8.332, 1.097, 7.162], [2.472, 10.2, 7.956], [7.482, 9.965, 5.342], [10.321, 6.966, 8.212], [2.466, 8.963, 10.161], [4.007, 6.961, 5.474], [10.035, 6.647, 9.81], [2.291, 10.255, 12.478], [2.395, 1.121, 5.758], [9.331, 10.124, 9.175], [6.372, 4.672, 9.715], [0.201, 0.15, 6.842], [9.241, 6.435, 7.09], [7.943, 5.784, 7.782], [0.438, 2.226, 10.12], [3.154, 8.936, 8.69], [8.898, 7.752, 10.171], [2.478, 3.872, 8.831], [5.884, 4.93, 5.189], [5.591, 4.177, 22.794], [5.593, 7.677, 22.788], [8.118, 0.684, 22.988], [2.692, 9.25, 19.464], [8.115, 7.682, 22.985], [4.334, 0.677, 24.372], [0.11, 0.7, 20.703], [9.584, 4.18, 24.384], [2.864, 7.674, 22.979], [9.739, 0.4, 18.719], [9.034, 7.53, 19.049], [0.344, 0.69, 22.79], [9.509, 5.769, 20.989], [9.703, 6.664, 15.753], [4.336, 4.175, 24.377], [5.673, 0.592, 20.611], [5.31, 7.512, 20.644], [5.624, 2.429, 24.751], [2.138, 8.835, 15.402], [0.34, 4.177, 22.8], [9.584, 7.68, 24.372], [2.579, 5.648, 19.472], [6.042, 4.195, 20.384], [3.185, 2.423, 24.806], [9.497, 9.44, 20.77], [6.578, 2.368, 21.125], [0.376, 9.432, 24.734], [9.636, 7.37, 13.09], [1.752, 9.428, 23.267], [0.342, 7.676, 22.79], [2.868, 0.68, 22.981], [3.185, 9.425, 24.792], [4.381, 5.402, 20.321], [8.13, 9.37, 19.256], [9.528, 4.106, 19.839], [1.625, 6.206, 21.082], [8.434, 5.935, 24.805], [9.588, 0.681, 24.375], [5.595, 0.687, 22.792], [1.748, 2.427, 23.28], [3.602, 7.469, 19.476], [5.624, 9.428, 24.739], [3.315, 9.907, 17.705], [7.0, 5.93, 23.277], [7.007, 0.272, 16.658], [8.116, 4.18, 22.997], [4.545, 4.37, 16.152], [3.186, 5.93, 24.803], [10.437, 7.449, 20.759], [7.003, 9.432, 23.276], [7.69, 4.278, 19.316], [8.087, 9.757, 11.657], [2.592, 0.275, 16.188], [9.57, 2.346, 20.773], [4.333, 7.675, 24.367], [1.748, 5.924, 23.279], [8.437, 9.431, 24.803], [10.285, 6.948, 17.684], [0.375, 5.932, 24.751], [7.0, 2.431, 23.282], [1.521, 9.479, 21.122], [1.692, 2.261, 21.224], [1.113, 7.924, 18.862], [6.654, 0.357, 18.782], [0.305, 5.364, 18.639], [4.877, 6.662, 17.238], [6.815, 9.339, 21.012], [2.448, 3.552, 19.304], [8.436, 2.43, 24.811], [5.624, 5.929, 24.744], [0.376, 2.427, 24.754], [2.865, 4.176, 22.994], [0.011, 4.98, 12.581], [7.268, 10.457, 14.534], [1.846, 0.982, 19.297], [6.983, 6.708, 11.988], [4.018, 1.822, 20.26], [8.358, 0.707, 13.078], [6.117, 7.677, 17.239], [8.709, 1.424, 16.645], [2.572, 2.194, 19.965], [6.653, 6.039, 21.142], [9.978, 1.432, 17.528], [2.666, 5.659, 17.31], [0.672, 0.908, 16.66], [10.209, 2.794, 18.121], [3.588, 6.469, 15.11], [4.337, 9.531, 20.612], [7.951, 4.29, 12.07], [5.746, 8.953, 16.51], [6.827, 5.336, 12.502], [5.923, 2.139, 16.451], [3.883, 5.756, 16.438], [8.241, 9.363, 17.233], [8.162, 7.207, 14.578], [5.134, 3.498, 18.437], [7.222, 6.845, 16.616], [4.788, 2.939, 17.078], [3.487, 2.163, 16.897]]}, "structure_after_r2SCAN": {"cell_angstrom": [10.5, 10.5, 30.0], "elements": "Si Si O O O O O Si O O Si O O O Si O O O Si O O Si Si O O O O Si O O O O Si O Si O Si O Si O O O O O Si O Si Si Si O O Si Si O O O O O O Si O O O O O Si O Si Si O Si O O O O Hf O Hf Hf Hf O O O O O O Hf Hf Hf O O O Hf Hf Hf O O O O O Hf O O O O Hf Hf O O Hf O Hf O O O Hf Hf O O O Hf Hf O O Hf O Hf Hf O Hf O Hf O O O O O O O O O O O O O O O O O Po P O P O P O O O O O O O P O P O Po O O P O", "tags": "000111010100000011001001000110110001111011011111100000000101101100010110222122122112112112122112112122221111222212121212121111222122111111112222111111111111111111111111111", "positions_angstrom": [[7.484, 8.54, 6.153], [7.099, 0.85, 6.142], [1.597, 6.34, 5.811], [3.969, 8.17, 13.083], [5.376, 4.569, 11.98], [6.4, 7.187, 18.303], [4.735, 9.194, 8.82], [1.566, 9.915, 11.063], [6.748, 2.186, 5.276], [1.282, 0.867, 10.422], [2.865, 2.581, 6.278], [6.34, 3.605, 7.386], [8.898, 7.745, 6.2], [1.711, 3.65, 5.842], [1.023, 4.974, 6.453], [5.766, 0.5, 7.042], [3.732, 4.496, 9.629], [9.849, 2.652, 11.267], [5.43, 6.338, 5.917], [4.28, 2.982, 5.638], [3.952, -0.037, 14.394], [6.027, 9.98, 8.292], [9.657, 0.68, 7.972], [6.83, 1.548, 12.061], [5.428, 6.012, 7.532], [2.886, 7.628, 7.768], [1.308, 4.886, 8.055], [5.051, 3.985, 10.459], [0.696, 6.716, 10.846], [9.919, 5.189, 6.261], [6.416, 0.358, 9.622], [1.808, 6.588, 13.192], [6.574, 5.019, 8.169], [10.076, 2.051, 8.766], [5.82, 3.424, 5.845], [1.536, 3.338, 10.038], [2.94, 7.348, 14.05], [6.954, 5.318, 13.884], [0.391, 6.462, 12.454], [6.456, 7.503, 5.487], [4.791, -0.073, 11.756], [9.432, 5.045, 10.016], [7.07, 8.876, 7.701], [0.087, 9.351, 11.323], [5.734, 0.989, 10.972], [4.965, 2.367, 10.536], [9.37, 4.219, 11.422], [3.848, 9.804, 12.94], [9.214, 9.205, 10.478], [3.097, 2.569, 7.878], [2.08, 8.963, 5.682], [1.762, 10.338, 6.512], [2.645, 7.499, 6.163], [8.332, 1.097, 7.162], [2.472, 10.2, 7.956], [7.482, 9.965, 5.342], [10.321, 6.966, 8.212], [2.451, 8.922, 10.138], [4.007, 6.961, 5.474], [9.994, 6.567, 9.773], [2.302, 10.096, 12.469], [2.395, 1.121, 5.758], [9.367, 10.065, 9.106], [6.335, 4.615, 9.684], [0.201, 0.15, 6.842], [9.241, 6.435, 7.09], [7.943, 5.784, 7.782], [0.433, 2.188, 10.132], [3.154, 8.936, 8.69], [8.877, 7.689, 10.119], [2.451, 3.857, 8.828], [5.884, 4.93, 5.189], [5.71, 3.394, 22.194], [5.712, 6.895, 22.187], [8.237, -0.099, 22.388], [2.869, 8.491, 18.934], [8.234, 6.899, 22.385], [4.453, -0.106, 23.771], [0.203, -0.08, 20.108], [9.703, 3.397, 23.783], [2.983, 6.891, 22.378], [9.7, -0.331, 18.113], [9.213, 6.804, 18.369], [0.462, -0.093, 22.19], [9.564, 5.036, 20.41], [9.806, 6.114, 15.304], [4.454, 3.392, 23.777], [5.751, -0.202, 20.066], [5.358, 6.672, 20.125], [5.743, 1.646, 24.151], [2.313, 8.308, 15.16], [0.459, 3.395, 22.2], [9.703, 6.898, 23.772], [2.688, 4.892, 18.915], [6.123, 3.441, 19.842], [3.304, 1.64, 24.206], [9.617, 8.648, 20.15], [6.62, 1.586, 20.519], [0.495, 8.649, 24.134], [9.712, 7.414, 13.002], [1.871, 8.645, 22.667], [0.461, 6.893, 22.189], [2.987, -0.102, 22.381], [3.304, 8.642, 24.192], [4.45, 4.683, 19.888], [8.236, 8.584, 18.67], [9.617, 3.338, 19.308], [1.729, 5.452, 20.493], [8.553, 5.153, 24.205], [9.706, -0.101, 23.775], [5.714, -0.095, 22.192], [1.867, 1.645, 22.68], [3.717, 6.696, 18.854], [5.743, 8.646, 24.139], [3.626, 9.371, 17.32], [7.119, 5.147, 22.676], [6.877, -0.435, 16.195], [8.235, 3.398, 22.397], [4.554, 3.722, 15.524], [3.305, 5.148, 24.203], [10.529, 6.666, 20.188], [7.122, 8.649, 22.675], [7.785, 3.47, 18.8], [8.081, 9.754, 11.496], [2.659, -0.258, 15.936], [9.684, 1.57, 20.207], [4.452, 6.892, 23.766], [1.867, 5.142, 22.679], [8.556, 8.648, 24.203], [10.57, 6.159, 17.144], [0.494, 5.149, 24.151], [7.119, 1.649, 22.682], [1.654, 8.775, 20.515], [1.833, 1.396, 20.611], [1.293, 7.217, 18.295], [6.724, -0.424, 18.221], [0.482, 4.581, 18.164], [4.996, 5.815, 16.813], [6.99, 8.639, 20.428], [2.542, 2.81, 18.766], [8.555, 1.647, 24.21], [5.743, 5.146, 24.143], [0.495, 1.644, 24.154], [2.984, 3.394, 22.394], [-0.162, 4.912, 12.509], [7.081, 9.891, 14.096], [1.833, 0.284, 18.568], [6.981, 6.586, 11.734], [4.082, 0.947, 19.512], [8.234, 0.526, 13.023], [6.178, 6.881, 16.806], [8.642, 0.683, 16.037], [2.641, 1.404, 19.312], [6.771, 5.265, 20.544], [9.916, 0.715, 16.933], [2.686, 5.028, 16.685], [0.62, 0.236, 16.071], [10.123, 2.086, 17.518], [3.808, 5.992, 14.63], [4.465, 8.682, 20.143], [7.831, 4.144, 11.919], [5.765, 8.098, 15.998], [6.774, 5.27, 12.352], [5.921, 1.525, 15.957], [3.957, 5.122, 15.882], [8.228, 8.613, 16.517], [8.239, 7.054, 14.524], [5.163, 3.01, 17.868], [7.342, 6.085, 16.275], [4.813, 2.376, 16.546], [3.483, 1.643, 16.475]]}, "run_times": ["melt and quench of 2 cells with the learned potential PET-MAD, 64 runs (171 atoms): 2,550 to 6,141 s each on 4 vCPUs (AMD EPYC, Intel Xeon).", "r²SCAN relaxation, 126 runs (171 atoms): 370 to 3,231 s each on 16 vCPUs (AMD EPYC, Intel Xeon).", "HSE06 single point, 4 runs (171 atoms): 713 to 1,000 s each on 16 vCPUs (AMD EPYC)."]}